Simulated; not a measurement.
{"formula": "K6Na2MnW6O24·12H2O", "space_group": "R-3m", "property": "lattice thermal conductivity", "of": {"temperature_K": 600}, "method": {"name": "the phonons' Boltzmann equation with three-phonon, four-phonon and isotope scattering but none by spins, and wave-like tunnelling between branches, on forces from r²SCAN+U", "program": "The DFT code, phono3py 4.13 and FourPhonon 1.3, with our own scripts for the force constants", "known_error": "In our tests near 300 K, some in PBEsol, crystals that were too anharmonic for this method or had imaginary modes came out at 0.3 to 4 times the measured value."}, "notes": ["The forces are those of the ferromagnetic state that was calculated, at 0 K. Heat that the spins carry is left out, and so is their scattering of phonons. That scattering would lower the lattice's part, above all where the spins are disordered. In our test at 300 K, MnF₂, MnO and MnTe, and NiO and Fe₂O₃ with a U, came out at 0.7 to 1.4 times their measured conductivities, but Cr₂O₃ at 3.4 times.", "An element's sites are numbered in the order in which the structure lists them.", "Wavevectors q are in the reciprocal axes of the conventional cell.", "The values leave out spin–orbit coupling.", "The remaining notes are on the crystal's structure and ground state.", "In our tests on oxides, the gap in r²SCAN with a U missed measured ones by 0.5 eV on average, and was about as often too wide as too narrow.", "r²SCAN+U can choose the wrong magnetic order, or give one to a crystal that really has none."], "caution": "Some of these results are doubtful; see the notes after them.", "structure": {"cell": {"a": 13.043, "c": 18.267}, "sites": [["K", "18h", 0.1443, 0.8557, 0.1882], ["Na", "6c", 0, 0, 0.2661], ["Mn", "3a", 0, 0, 0], ["W", "18f", 0.2449, 0, 0], ["O", "18h", 0.0746, 0.9254, 0.0517], ["O", "18h", 0.0904, 0.9096, 0.33], ["O", "18h", 0.0884, 0.9116, 0.804], ["O", "18h", 0.1447, 0.8553, 0.945], ["O", "36i", 0.0226, 0.3895, 0.2656], ["H", "18h", 0.0985, 0.9015, 0.8556], ["H", "18h", 0.1261, 0.8739, 0.7774], ["H", "36i", 0.0442, 0.2077, 0.3575]], "relaxed_in": "r²SCAN+U (U = 1.7 eV on Mn and 3 eV on W)", "starting_structure": "a measured one from the Crystallography Open Database"}, "values": {"conductivity_W_per_m_K": null}, "ground_state": {"method": "r²SCAN+U", "program": "dft", "energy_above_hull_meV_per_atom": 0, "magnetic_order": "ferromagnetic", "kind_of_order_is_decided_in_this_method": false}, "notes_on_the_results": {"notes": ["The conductivity isn't settled, since the calculation gives its phonons a mean width of 33.0% of their frequencies, counting none as over 100%, which is too wide for the method, whose limit is 8%. That width may be the method's error, since the crystal has stiff bonds, with phonons up to 3667 cm⁻¹, and where such bonds swing, as in a molecular ion, this method can overstate four-phonon scattering. Without four-phonon scattering, whose calculated rates are unsure once they are so high, the mean width would be 7.4%. The fitted force constants give no imaginary phonon.", "The solution itself came to 1.27 W/(m K), as a mean over directions. That and the figures below may be far off, and count as no values. In our tests, crystals that were too anharmonic mostly came out at 0.4 to 0.9 times their measured conductivities, but CuI at 4 times. The force constants were fitted to the forces in 24 randomly displaced supercells, with Born charges found by perturbation theory with PBEsol+U, on the crystal as relaxed in that, with a U of 3.9 eV on Mn and 6.2 eV on W.", "By direction, the solution came to 1.26 W/(m K) in the plane of a and b, and 1.30 along c.", "The heat capacity is 2.73 MJ/(m³ K). In displacements as large as classical thermal motion's, the cubic forces are 25% of the harmonic ones. The strongest bonds set that figure, which says little of a loosely held atom. Over all the modes, most of which carry little heat, the phonons' widths are on average 33.0% of their frequencies, and would be 7.4% without four-phonon scattering. Four-phonon collisions make 35% of the scattering of those that carry the heat.", "Half of the heat is carried by phonons below 23 cm⁻¹, and nine tenths below 159, in a spectrum that reaches 3667 and whose widest gap runs from 1682 to 3419. Half is carried by free paths of over 7.2 nm, in modes that hold 0.21% of the heat capacity. Half is carried by phonons that are faster than 1.8 km/s, and half by those that live longer than 3.0 ps. These medians follow whichever modes still carry the heat, so more scattering can raise them.", "By frequency, in steps of 50 cm⁻¹ from zero, the shares of the heat are 83, 5, 2, 3, 2 and 1%, with 4% above 300. By branch, counted from the lowest at each wavevector, the first 6 carry 25, 32, 17, 8, 1 and 1%, and the other 219 together 17%.", "These are the 8 modes with the largest shares of the heat on this mesh of 225 wavevectors, each with its number of equivalent wavevectors, its frequency, speed and lifetime, and their joint share: branch 2 at q = (1/5, 0, 0), ×6, 11 cm⁻¹, 1.8 km/s, 18 ps, 7.7%; branch 1 at q = (1/5, 0, 0), ×6, 10 cm⁻¹, 1.8 km/s, 12 ps, 4.8%; branch 2 at q = (0, 1/5, 1/3), ×6, 16 cm⁻¹, 1.9 km/s, 10.0 ps, 4.6%; branch 3 at q = (1/5, 0, 0), ×6, 22 cm⁻¹, 3.5 km/s, 2.8 ps, 4.6%; branch 2 at q = (1/5, 0, 1/3), ×6, 16 cm⁻¹, 1.9 km/s, 8.6 ps, 4.0%; branch 3 at q = (0, 1/5, 1/3), ×6, 29 cm⁻¹, 3.1 km/s, 3.1 ps, 3.7%; branch 1 at q = (1/5, 0, 1/3), ×6, 13 cm⁻¹, 1.4 km/s, 13 ps, 3.4%; branch 3 at q = (1/5, 0, 1/3), ×6, 30 cm⁻¹, 3.1 km/s, 2.6 ps, 3.2%. The modes nearest Γ also stand for the longer waves that the mesh misses, so their shares, and those of the lowest frequencies, depend on the mesh. The four-phonon rates are sampled at random, so the lifetime and share of a mode that is scattered mostly that way can be far off.", "It would be 9% higher without four-phonon scattering, the same with one isotope of each element, and the same by relaxation times. Tunnelling between modes gives 88% of it, or 1.1 W/(m K), which is left out of the shares of the heat above. Our own correction for the longest sound waves, which phono3py's mesh samples poorly, gives 2% of the conductivity. In grains of 100 nm, whose walls scatter every phonon, it is 1.26 W/(m K), or 99% as much. That includes 1.1 W/(m K) of tunnelling, which was calculated again with the walls' scattering added to the modes' widths. Of the heat in those grains, tunnelling aside, half is carried below 25 cm⁻¹ and nine tenths below 181, and the lowest three branches carry 70%. With tunnelling, the conductivity within such a grain is 1.24 W/(m K) along a, 1.24 along b and 1.29 along c. Tunnelling isn't calculated again for the mean values without four-phonon scattering and with one isotope of each element, but is held at 1.1 W/(m K).", "By the fitted force constants, the lowest optical mode at Γ is 31 cm⁻¹, moving the atoms mostly perpendicular to c, with 70% of its kinetic energy on W and 26% on O (16% on O5); and the lowest mode of the waves that double the cell, at q = (1/2, 0, 1/2), is 22 cm⁻¹, moving the atoms mostly perpendicular to c, with 58% of its kinetic energy on W and 28% on O. Under 40 cm⁻¹ the fit can be off by tens of cm⁻¹, and can hide a weak instability. A mode can be low because its atoms are heavy, so these shares needn't show which atom is held most loosely.", "At 600 K its phonons are strongly damped. Heat then also shifts their frequencies, which is left out, and can change the value by a third or more. The widths and the four-phonon share may be too high, and the conductivity too low, since the crystal has stiff bonds, with phonons up to 3667 cm⁻¹, and where such bonds swing, as in a molecular ion, this method can overstate four-phonon scattering. Hydrogen's zero-point motion is large, and its effect on the force constants is left out. In our test, r²SCAN gave LiH 1.5 times its measured conductivity, and NaH 3 times a pressed pellet's.", "A separate calculation of its harmonic spectrum, by frozen waves, found no imaginary mode at its own wavevectors.", "The remaining notes are on the crystal's structure and ground state.", "The magnetic order is undecided, since the lowest states are too close to rank with confidence. The spins lie 9.7 Å or more apart and hardly couple, so they would be paramagnetic at all but the lowest temperatures."]}, "run_times": {"this_property": ["Drawing of randomly displaced supercells: 7 s on 4 vCPUs (AMD EPYC).", "r²SCAN+U single point, 7 runs (spin-polarised): from 4 s (300 atoms, 1 k-point) to 6 s (300 atoms, 2 k-points) on one H100 GPU, summing to 34 s.", "r²SCAN+U single point, 21 runs (spin-polarised): from 44 s (225 atoms, 2 k-points) to 11 min (375 atoms, 4 k-points) on 16 vCPUs, summing to 55 min.", "PBEsol+U single point, 2 runs (75 atoms, spin-polarised): 29 s (3×3×3 k-mesh) and 83 s (50 k-points) on 4 vCPUs (Intel Xeon 6975P-C).", "PBEsol+U relaxation (75 atoms, 3×3×3 k-mesh, spin-polarised, 8 steps): 7 s on one H100 GPU.", "PBEsol+U single point with band energies (75 atoms, 50 k-points, bands at 25 k-points, spin-polarised): 5 s on one H100 GPU.", "PBEsol+U single point with band energies (75 atoms, 50 k-points, bands at 8 k-points, spin-polarised): 47 s on 4 vCPUs (AMD EPYC 9R45).", "PBEsol+U DFPT permittivity and Born charges with their ground state (75 atoms, 3×3×3 k-mesh, further k-points of its own for the field's response, spin-polarised): 3.4 min on 16 vCPUs (Intel Xeon).", "phono3py and FourPhonon, phonon Boltzmann transport with three-phonon scattering and randomly sampled four-phonon processes, after a fit of force constants to given forces (75 atoms, 225 three-phonon q-points): 27 min on 32 vCPUs (AMD EPYC).", "Together these used 30 vCPU-hours and 46 s of an H100."]}}